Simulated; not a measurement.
{"formula": "Ba2CoF6", "space_group": "I4/mmm", "property": "lattice thermal conductivity", "of": {"temperature_K": 300}, "method": {"name": "harmonic phonons by finite displacements in r²SCAN+U", "program": "Our DFT code for the forces and phonopy 4.13 for the interpolation, with our own scripts for the force constants and sums", "known_error": "In our tests of r²SCAN, 11 of 136 crystals with a measured structure had an imaginary mode, and in 7 crystals whose lowest mode was at 20i to 73i cm⁻¹, VASP's lay within 9 cm⁻¹ of it."}, "notes": ["Its magnetic state has less symmetry than its space group, as has any distortion that comes with it, which can split modes, and where it makes two kinds of one named point, the softer is listed.", "Wavevectors q are in the reciprocal axes of the conventional cell.", "The remaining notes are on the crystal's structure and ground state.", "In our tests on five chlorides and bromides, the gap in r²SCAN with a U was up to 1.5 eV too narrow. We have tested no fluoride, whose gap may be several eV too narrow.", "r²SCAN+U can choose the wrong magnetic order, or give one to a crystal that really has none."], "caution": "Some of these results are doubtful; see the notes after them.", "structure": {"cell": {"a": 4.117, "c": 16.07}, "sites": [["Ba", "4e", 0, 0, 0.3491], ["Co", "2a", 0, 0, 0], ["F", "4c", 0, 0.5, 0], ["F", "4d", 0, 0.5, 0.25], ["F", "4e", 0, 0, 0.1221]], "relaxed_in": "r²SCAN+U (U = 2.3 eV on Co)", "starting_structure": "a calculated one from the Materials Project"}, "values": {"conductivity_W_per_m_K": null}, "ground_state": {"method": "r²SCAN+U", "program": "our DFT code", "energy_above_hull_meV_per_atom": 7, "magnetic_order": "antiferromagnetic"}, "notes_on_the_results": {"notes": ["No conductivity was calculated, since the Boltzmann equation needs every phonon to be real.", "There are imaginary modes at 4 of the 6 wavevectors that were calculated. The lowest calculated mode is 83i cm⁻¹ at q = (1/2, 1/2, 0). It has 100% of its kinetic energy on F, and moves the atoms mostly perpendicular to c. F moves furthest. So the crystal would distort at 0 K, unless zero-point motion prevents it. Heat can make such a structure stable, which harmonic phonons can't show.", "Its d or f orbitals are ordered, and how its modes split depends on which of their states the search found.", "The remaining notes are on the crystal's structure and ground state.", "Another structure of this formula, one built by analogy with a form of Ba₂CuF₆, in space group Cmce, lies 5 meV per atom below the crystal."]}, "run_times": {"this_property": ["Our DFT code, r²SCAN+U single point (18 atoms, 36 k-points, spin-polarised): 27 s on 4 vCPUs (AMD EPYC).", "Our DFT code, r²SCAN+U single point, 79 runs (spin-polarised): from 11 s (18 atoms, 36 k-points) to 43 s (36 atoms, 18 k-points) on 16 vCPUs (AMD EPYC), summing to 33 min.", "Our DFT code, PBEsol+U single point, 4 runs (18 atoms, spin-polarised): from 8 s (24 k-points, light settings) to 20 s (36 k-points) on 4 vCPUs (AMD EPYC), summing to 56 s.", "Our DFT code, PBEsol+U search for the lowest filling of the orbitals, 2 runs (18 atoms, 12 k-points, spin-polarised, light settings): 5 to 63 s each on 4 vCPUs (AMD EPYC).", "Our DFT code, PBEsol+U relaxation, 2 runs (18 atoms, spin-polarised): 13 s (36 k-points, 7 steps) and 16 s (160 k-points, 2 steps) on 16 vCPUs (AMD EPYC).", "Our DFT code, PBEsol+U single point with band energies, 2 runs (18 atoms, 160 k-points, spin-polarised): 14 s (bands at 16 k-points) and 19 s (bands at 67 k-points) on 16 vCPUs (AMD EPYC).", "Our DFT code, PBEsol+U DFPT permittivity and Born charges with their ground state (18 atoms, 36 k-points, spin-polarised): 86 s on 16 vCPUs (AMD EPYC).", "phonopy, phonon spectrum and thermal properties from given force constants (9 atoms): 3 s on 4 vCPUs (Intel Xeon).", "phonopy, phonon density of states from given force constants (9 atoms): 2 s on 4 vCPUs (Intel Xeon).", "Together these used 9.6 vCPU-hours."]}}